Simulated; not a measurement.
{"formula": "SrLaRh", "space_group": "R-3m", "property": "orbital make-up of the electronic states", "method": {"name": "r²SCAN+rVV10, with Löwdin's projections of the states", "program": "our DFT code", "known_error": "In our tests on 61 crystals, our DFT code and VASP agreed within 0.05 eV on a centre and 1 point on a share nine times in ten, but another choice of orbitals often changes a share by 10 to 60% of itself, and typically moves a centre by 0.1 eV, or by 0.3 for an early metal's d and 0.7 for a metal's p."}, "notes": ["Our DFT code projects the states on free atoms' orbitals, made orthogonal by Löwdin's method, and our own script averages over energy, so counts and shares are approximate.", "A shell's centre is the mean energy of the middle 80% of its filled states, over all its element's atoms, and its marks are the means around their 10% and 90% points. Its count includes its share of the bonds, so a formally empty shell has one too.", "Energies are from the Fermi level, and states are counted down to −12 eV, or −17 for La 5d. A shell may have gaps between its marks, so its centre is a mean and needn't be a level. Weight in a distant band can pull a mark far out, and the centre too.", "Densities of states are of both spins, and are converged to about 5%, except beside narrow peaks and in dips. Those at the Fermi level are averaged over about 0.1 eV, so beside a steep edge they take in its tail.", "The rest of the states lies in shells that aren't named, such as most elements' outer s, or in no orbital, as between the atoms. Most metals' empty p shells aren't projected on, so their neighbours' counts and shares take in part of that weight.", "The empty d shell of Sr is projected on for the shares, and not for the counts.", "The d shells of Sr and La are wide enough to take in part of the neighbours' states, so their weight in the filled states and at the Fermi level can be too high.", "The f shell of La is empty in the free atom, so its count is mixed in from other states, and its weight in the filled states and at the Fermi level depends much on the projection."], "structure": {"cell": {"a": 4.175, "c": 41.202}, "sites": [["Sr", "6c", 0, 0, 0.2119], ["La", "6c", 0, 0, 0.3767], ["Rh", "6c", 0, 0, 0.0757]], "relaxed_in": "r²SCAN+rVV10", "starting_structure": "a calculated one from the Alexandria database"}, "values": {"filled_shells": {"La 5d": {"electrons_per_atom": 2.1, "centre_eV": -1.96, "lower_mark_eV": -3.1, "upper_mark_eV": -0.4}, "La 4f": {"electrons_per_atom": 0.2, "centre_eV": -2.21, "lower_mark_eV": -2.9, "upper_mark_eV": -1.0}, "Rh 4d": {"electrons_per_atom": 8.6, "centre_eV": -2.37, "lower_mark_eV": -3.0, "upper_mark_eV": -1.9}}, "states_at_the_fermi_level_per_eV_per_atom": 0.46, "mean_states_per_eV_per_atom_in_ranges_from_the_fermi_level": {"−1.5 to 0 eV": 0.56, "−0.3 to 0 eV": 0.36, "0 to 0.3 eV": 0.74, "0 to 1.5 eV": 1.05}, "shares_at_the_fermi_level_percent": {"La 5d": 38, "Sr 4d": 29, "Rh 4d": 6, "La 4f": 2, "the rest": 24}, "states_at_the_fermi_level_per_eV_per_atom_of_its_element": {"Sr 4d": 0.4, "La 5d": 0.54, "La 4f": 0.033, "Rh 4d": 0.088}}, "ground_state": {"method": "r²SCAN+rVV10", "program": "our DFT code", "energy_above_hull_meV_per_atom": 127, "magnetic_order": "none"}, "notes_on_the_results": {"notes": ["Within 1.5 eV of the Fermi level the density of states, per eV and atom and averaged over about 0.1 eV, is highest (1.54) at +1.35 eV. Within 1.5 eV of the Fermi level it is lowest (0.33) at −0.15 eV."]}, "run_times": {"this_property": ["Our DFT code, r²SCAN+rVV10 single point with density of states, 2 runs (6 atoms, 10×10×10 k-mesh, 18×18×18 k-mesh for the density of states): 67 to 83 s each on 16 vCPUs (Intel Xeon).", "Of these, the runs added for the analysis of the shells (methods run: r²SCAN+rVV10) used 18 vCPU-minutes.", "Of these, the runs added for the analysis of the Fermi level (methods run: r²SCAN+rVV10) used 22 vCPU-minutes.", "A calculation may also rest on runs that weren't added for it."]}}